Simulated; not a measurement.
{"formula": "AuSnSe4", "space_group": "C2/m", "property": "orbital make-up of the electronic states", "method": {"name": "r²SCAN+rVV10, with Löwdin's projections of the states", "program": "our DFT code", "known_error": "In our tests on 61 crystals, our DFT code and VASP agreed within 0.05 eV on a centre and 1 point on a share nine times in ten, but another choice of orbitals often changes a share by 10 to 60% of itself, and typically moves a centre by 0.1 eV, or by 0.3 for an early metal's d and 0.7 for a metal's p."}, "notes": ["Our DFT code projects the states on free atoms' orbitals, made orthogonal by Löwdin's method, and our own script averages over energy, so counts and shares are approximate.", "A shell's centre is the mean energy of the middle 80% of its filled states, over all its element's atoms, and its marks are the means around their 10% and 90% points. Its count includes its share of the bonds, so a formally empty shell has one too.", "Energies are from the Fermi level, and states are counted down to −12 eV, or −17 for Sn 5s, Sn 5p and Se 4p. A shell may have gaps between its marks, so its centre is a mean and needn't be a level. Weight in a distant band can pull a mark far out, and the centre too.", "Densities of states are of both spins, and are converged to about 5%, except beside narrow peaks and in dips. Those at the Fermi level are averaged over about 0.1 eV, so beside a steep edge they take in its tail.", "The rest of the states lies in shells that aren't named, such as most elements' outer s, or in no orbital, as between the atoms. Most metals' empty p shells aren't projected on, so their neighbours' counts and shares take in part of that weight.", "These states are calculated without spin–orbit coupling, which would split Au 5d, Se 4p and Sn 5p."], "values": {"filled_shells": {"Au 5d": {"electrons_per_atom": 9.3, "centre_eV": -4.96, "lower_mark_eV": -6.1, "upper_mark_eV": -3.0}, "Sn 5s": {"electrons_per_atom": 1.3, "centre_eV": -8.16, "lower_mark_eV": -14.0, "upper_mark_eV": -4.6}, "Sn 5p": {"electrons_per_atom": 2.1, "centre_eV": null, "lower_mark_eV": null, "upper_mark_eV": -2.1}, "Se 4p": {"electrons_per_atom": 4.4, "centre_eV": -3.32, "lower_mark_eV": -6.4, "upper_mark_eV": -1.0}}, "states_at_the_fermi_level_per_eV_per_atom": 0.29, "mean_states_per_eV_per_atom_in_ranges_from_the_fermi_level": {"−1.5 to 0 eV": 0.44, "−0.3 to 0 eV": 0.27, "0 to 0.3 eV": 0.3, "0 to 1.5 eV": 0.45}, "shares_at_the_fermi_level_percent": {"Se 4p": 79, "Au 5d": 12, "Sn 5s": 2, "Sn 5p": 1, "the rest": 6}, "states_at_the_fermi_level_per_eV_per_atom_of_its_element": {"Au 5d": 0.2, "Sn 5s": 0.029, "Sn 5p": 0.022, "Se 4p": 0.34}}, "structure": {"cell": {"a": 12.374, "b": 3.889, "c": 6.67, "beta": 121.13}, "sites": [["Au", "2a", 0, 0, 0], ["Sn", "2d", 0, 0.5, 0.5], ["Se", "4i", 0.1313, 0, 0.4369], ["Se", "4i", 0.3469, 0, 0.0217]], "relaxed_in": "r²SCAN+rVV10", "starting_structure": "a calculated one from the Alexandria database"}, "ground_state": {"method": "r²SCAN+rVV10", "program": "our DFT code", "energy_above_hull_meV_per_atom": 69, "magnetic_order": "none"}, "notes_on_the_results": {"notes": ["Part of Sn 5p lies far down, among the s bands, which pull its lower mark down to −14.0 eV, and can pull its centre too, which comes out at −6.00 eV, so neither is given as a value.", "Within 1.5 eV of the Fermi level the density of states, per eV and atom and averaged over about 0.1 eV, is highest (0.68) at the lower end of that range. Within 1.5 eV of the Fermi level it is lowest (0.24) at −0.30 eV."]}, "run_times": {"this_property": ["Our DFT code, r²SCAN+rVV10 single point with density of states (6 atoms, 11×11×11 k-mesh, 20×20×20 k-mesh for the density of states): 69 s on 16 vCPUs (AMD EPYC)."]}}